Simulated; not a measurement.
{"formula": "Nb2VB6", "space_group": "P6/mmm", "property": "magnetic ground state among collinear orders", "method": {"name": "r²SCAN", "program": "dft", "known_error": "On metals of V to Ni other than oxides and halides in our tests, it told rightly whether a magnet has a net moment or is an antiferromagnet in 82 of 96, made strong magnets' net moments 14% too large on average, and gave moments to 13 of 22 that have no magnetic order. Its competing phases and elements may have used any of our builds. Put on one zero, their energies agreed within 0.13 meV per atom in nine of ten, but about one magnetic run in fifty ended in another state."}, "notes": ["The moments are spins alone, and a site's is that within a sphere whose radius is about 0.4 of its atom's shortest bond.", "Plain r²SCAN's moments in the antiferromagnetic metals that we tested were about right where the measured ones are large, but 1 to 2 μB too high where those are about 2 μB or less. Plain r²SCAN also gives moments, small or large, to many metals that have no magnetic order."], "caution": "Some of these results are doubtful; see the notes after them.", "structure": {"cell": {"a": 5.296, "c": 3.284}, "sites": [["Nb", "2c", "1/3", "2/3", 0], ["V", "1a", 0, 0, 0], ["B", "6k", 0.3284, 0, 0.5]], "relaxed_in": "r²SCAN", "starting_structure": "a calculated one from the Alexandria database"}, "values": {"magnetic_order": "antiferromagnetic", "kind_of_order_is_decided_in_this_method": true, "net_moment_μB_per_formula_unit": 0.0, "site_moments_μB": {"Nb": [0.05, -0.05], "V": [0.99, -0.99]}, "list_of_orders": [{"order": "the ground state's order (spins opposed in none of the V–V pairs at 3.28 Å and 2/3 at 5.30 Å)", "energy_meV_per_magnetic_atom": -1.7}, {"order": "parallel spins", "energy_meV_per_magnetic_atom": 0}, {"order": "spins opposed in none of the V–V pairs at 3.28 Å and 1/3 at 5.30 Å", "energy_meV_per_magnetic_atom": 3.0}, {"order": "spins opposed in all of the V–V pairs at 3.28 Å and 2/3 at 5.30 Å", "energy_meV_per_magnetic_atom": 19.6}]}, "ground_state": {"method": "r²SCAN", "program": "dft", "energy_above_hull_meV_per_atom": 21}, "notes_on_the_results": {"notes": ["By their coarse meshes of k-points, the list's energies can be several meV off.", "Spins are parallel out to 3.28 Å, and opposed in 2/3 of the V–V pairs at 5.30 Å and in 2/3 at 6.23 Å. The spins form alternating (100) layers, 4.6 Å apart.", "This is the lowest state found from eight collinear starts. The list's distances and energies, per V, are from rougher runs with fewer k-points, on the structure relaxed from parallel spins. With the two compared states relaxed and with the full k-points, this state lies 4.9 meV per V below parallel spins. The list leaves out further states, from +31 up."]}}